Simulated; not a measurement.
{"formula": "CaCuIn2", "space_group": "Cmcm", "property": "phonon spectrum", "method": {"name": "harmonic phonons by finite displacements in r²SCAN", "program": "The DFT code for the forces and phonopy 4.13 for the interpolation, with our own scripts for the force constants and sums", "known_error": "In our tests on crystals that r²SCAN makes metals without moments, the entropy at 298 K was typically 2% from the measured one and at worst 13% too low (13 crystals), the highest optical frequency at Γ, without any longitudinal shift, typically 4% and at worst 14% (14), and the zone's boundary wasn't tested."}, "notes": ["The force constants are from frozen waves at 12 distinct wavevectors, on a superlattice that is at least 14 Å across.", "The electrons are smeared by 0.15 eV, which weakens any anomaly that comes from the Fermi surface.", "The sums over the modes are given whether or not the crystal survives to each temperature, and leave out anharmonicity, thermal expansion and the electrons' part.", "The k-points can move a metal's low modes far: in our tests a denser mesh raised one by half in one metal, and made a large imaginary one real in another.", "An instability that the Fermi surface causes between the calculated wavevectors could be missed, as could a weak one to a uniform strain.", "The Debye temperature is that of a Debye spectrum with the same mean frequency, and can lie far from the usual one, which rests on the sound waves.", "The dispersion's lines are in the reciprocal axes of the conventional cell, and run from Γ up to the wave that doubles the primitive cell. A point with * is interpolated, which is least sure for the lowest branches, and can make a real mode imaginary.", "Wavevectors q are in the reciprocal axes of the conventional cell. After ≡ comes the shortest equivalent one."], "structure": {"cell": {"a": 4.432, "b": 10.74, "c": 7.431}, "sites": [["Ca", "4c", 0, 0.067, 0.25], ["Cu", "4c", 0, 0.7846, 0.25], ["In", "8f", 0, 0.3557, 0.0516]], "relaxed_in": "r²SCAN", "starting_structure": "a measured one from the Crystallography Open Database"}, "values": {"has_imaginary_modes": false, "highest_frequency_cm-1": 193, "optical_frequencies_at_gamma_cm-1": [69, 82, 83, 85, 94, 96, 107, 113, 126, 134, 140, 146, 147, 150, 160, 165, 165, 173, 174, 178, 187], "frequencies_at_zone_boundary_cm-1": {"q = (0, 0, 1/2)": [46, 46, 57, 57, 82, 82, 93, 93, 101, 101, 115, 115, 124, 124, 152, 152, 155, 155, 166, 166, 178, 178, 180, 180], "q = (1, 0, 0) ≡ (0, 1, 0)": [54, 55, 55, 64, 77, 78, 83, 84, 96, 102, 106, 115, 133, 143, 148, 149, 151, 154, 160, 161, 176, 183, 184, 184], "q = (1/2, 1/2, 0)": [58, 69, 69, 74, 75, 84, 89, 98, 98, 102, 111, 112, 123, 139, 142, 147, 152, 154, 162, 175, 177, 177, 190, 192], "q = (1, 0, 1/2) ≡ (0, 1, 1/2)": [63, 63, 67, 67, 75, 75, 83, 83, 94, 94, 120, 120, 128, 128, 146, 146, 152, 152, 172, 172, 174, 174, 185, 185], "q = (1/2, 1/2, 1/2)": [70, 70, 71, 71, 78, 78, 84, 84, 95, 95, 112, 112, 125, 125, 149, 149, 164, 164, 168, 168, 180, 180, 182, 182]}, "dispersion_cm-1": {"(ζ, 0, 0)": {"ζ = 0": [0, 0, 0, 69, 82, 83, 85, 94, 96, 107, 113, 126, 134, 140, 146, 147, 150, 160, 165, 165, 173, 174, 178, 187], "ζ = 1/4*": [39, 51, 69, 71, 72, 86, 88, 93, 93, 102, 108, 118, 128, 131, 148, 150, 157, 159, 160, 176, 178, 178, 180, 182], "ζ = 1/2*": [60, 65, 69, 72, 73, 83, 89, 97, 100, 102, 104, 119, 124, 128, 144, 147, 155, 155, 161, 174, 176, 177, 189, 193], "ζ = 3/4*": [57, 61, 63, 71, 76, 78, 90, 91, 93, 96, 105, 112, 129, 135, 147, 148, 154, 155, 162, 169, 179, 179, 185, 186], "ζ = 1": [54, 55, 55, 64, 77, 78, 83, 84, 96, 102, 106, 115, 133, 143, 148, 149, 151, 154, 160, 161, 176, 183, 184, 184]}, "(0, ζ, 0)": {"ζ = 0": [0, 0, 0, 69, 82, 83, 85, 94, 96, 107, 113, 126, 134, 140, 146, 147, 150, 160, 165, 165, 173, 174, 178, 187], "ζ = 1/4*": [17, 17, 29, 69, 81, 82, 84, 95, 95, 107, 111, 128, 136, 139, 144, 147, 153, 160, 164, 164, 174, 176, 179, 187], "ζ = 1/2*": [32, 32, 54, 68, 76, 77, 84, 92, 97, 107, 107, 129, 137, 139, 140, 149, 156, 159, 162, 162, 175, 180, 181, 186], "ζ = 3/4*": [45, 46, 64, 70, 71, 75, 84, 87, 98, 104, 105, 122, 134, 140, 145, 149, 155, 156, 160, 161, 175, 182, 182, 185], "ζ = 1": [54, 55, 55, 64, 77, 78, 83, 84, 96, 102, 106, 115, 133, 143, 148, 149, 151, 154, 160, 161, 176, 183, 184, 184]}, "(0, 0, ζ)": {"ζ = 0": [0, 0, 0, 69, 82, 83, 85, 94, 96, 107, 113, 126, 134, 140, 146, 147, 150, 160, 165, 165, 173, 174, 178, 187], "ζ = 1/8*": [13, 16, 22, 68, 80, 85, 87, 95, 96, 105, 112, 125, 136, 142, 142, 148, 148, 163, 165, 168, 172, 173, 179, 186], "ζ = 1/4*": [25, 31, 42, 64, 75, 87, 90, 97, 98, 102, 110, 123, 132, 136, 145, 145, 151, 164, 164, 172, 172, 172, 180, 184], "ζ = 3/8*": [36, 45, 52, 67, 68, 90, 90, 97, 99, 101, 111, 121, 122, 130, 149, 149, 153, 160, 164, 169, 175, 176, 181, 182], "ζ = 1/2": [46, 46, 57, 57, 82, 82, 93, 93, 101, 101, 115, 115, 124, 124, 152, 152, 155, 155, 166, 166, 178, 178, 180, 180]}}, "density_of_states": {"bin_width_cm-1": 10, "percent_of_modes": [0, 0, 0, 1, 2, 3, 7, 9, 8, 10, 5, 4, 6, 3, 8, 7, 6, 11, 9, 0]}, "mean_frequency_cm-1": 122, "mean_frequency_by_element_cm-1": {"Ca": 156, "Cu": 129, "In": 102}, "debye_temperature_of_the_mean_frequency_K": 234, "widest_gap_cm-1": 0, "zero_point_energy_meV_per_atom": 22.7, "vibrational_free_energy_meV_per_atom": {"50 K": 22, "100 K": 16, "200 K": -9, "298 K": -45, "600 K": -201, "1000 K": -469}, "vibrational_entropy_J_per_K_mol_atoms": {"50 K": 5.5, "100 K": 16.0, "200 K": 30.9, "298 K": 40.4, "600 K": 57.5, "1000 K": 70.2}, "isochoric_heat_capacity_J_per_K_mol_atoms": {"50 K": 10.7, "100 K": 19.2, "200 K": 23.2, "298 K": 24.2, "600 K": 24.7, "1000 K": 24.9}, "isochoric_specific_heat_at_298_K_J_per_g_K": 0.29, "mean_on_site_force_constant_N_per_m": {"Ca": 60, "Cu": 67, "In": 80}, "rms_displacement_along_one_axis_at_298_K_Å": {"Ca": 0.107, "Cu": 0.104, "In": 0.099}, "rms_displacement_along_one_axis_at_0_K_Å": {"Ca": 0.055, "Cu": 0.048, "In": 0.041}, "rms_displacement_by_axis_at_298_K_Å": {"Ca": {"a": 0.106, "b": 0.103, "c": 0.111}, "Cu": {"a": 0.097, "b": 0.108, "c": 0.107}, "In": {"a": 0.101, "b": 0.107, "c": 0.088}}}, "ground_state": {"method": "r²SCAN", "program": "dft", "energy_above_hull_meV_per_atom": 39, "magnetic_order": "none"}, "notes_on_the_results": {"notes": ["The zone's boundary is listed only where a wave doubles the cell. The softest mode there has 72% of its kinetic energy on In and 19% on Cu, and moves the atoms mostly along b.", "The spectrum has no gap wider than 6 cm⁻¹."]}, "run_times": {"this_property": ["r²SCAN single point (8 atoms, 576 k-points): 26 s on 4 vCPUs (AMD EPYC).", "r²SCAN single point, 64 runs: from 22 s (8 atoms, 576 k-points) to 5.0 min (48 atoms, 96 k-points) on 16 vCPUs, summing to 2.2 h.", "phonopy, phonon spectrum and thermal properties from given force constants (8 atoms): 2 s on 4 vCPUs (AMD EPYC).", "phonopy, phonon density of states from given force constants (8 atoms): 2 s on 4 vCPUs (AMD EPYC).", "phonopy, phonon dispersion from given force constants (8 atoms): 2 s on 4 vCPUs (AMD EPYC).", "Together these used 35 vCPU-hours."]}}